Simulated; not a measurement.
{"formula": "HfCoSb", "space_group": "F-43m", "property": "cell", "units": {"volume": "Å³ per atom", "a": "Å"}, "notes": ["A calculated cell leaves out zero-point and thermal expansion, unless its method names them.", "The starting structure is a calculated one from the Open Quantum Materials Database, with 3 atoms in the primitive cell.", "The ground states with a U are in PBE+U (U = 3.32 eV on Co).", "A method without structure_from relaxed the crystal itself. Its time sums all of its runs on this crystal, with any search of magnetic orders. A method with structure_from starts from that ground state, whose runs its time leaves out, and so does one with relaxed_again_from, which then relaxes the crystal by its own method. Runs on elements and free atoms, which many crystals share, are mostly left out too. Machines differ, so like runs' times can differ severalfold. K-points are counted before symmetry."], "calculated": {"the local density approximation": [{"method": "LDA", "program": "our DFT code", "values": {"volume": 17.48, "a": 5.941}, "vCPU_hours": 0.041, "longest_run": "Our DFT code, LDA single point (3 atoms, 6×6×6 k-mesh, spin-polarised): 4 s on 4 vCPUs (AMD EPYC)"}], "GGAs": [{"method": "AM05", "program": "VASP 6.6.1", "values": {"volume": 17.86, "a": 5.984}}, {"method": "BLYP", "program": "our DFT code", "values": {"volume": 19.49, "a": 6.161}, "vCPU_hours": 0.041, "longest_run": "Our DFT code, BLYP single point (3 atoms, 6×6×6 k-mesh, spin-polarised): 4 s on 4 vCPUs (AMD EPYC)"}, {"method": "PBE", "program": "our DFT code", "values": {"volume": 18.65, "a": 6.071}, "vCPU_hours": 0.038, "longest_run": "Our DFT code, PBE relaxation (3 atoms, 6×6×6 k-mesh, 5 steps): 5 s on 4 vCPUs (AMD EPYC)"}, {"method": "PBEsol", "program": "our DFT code", "values": {"volume": 17.95, "a": 5.994}, "vCPU_hours": 0.041, "longest_run": "Our DFT code, PBEsol single point (3 atoms, 6×6×6 k-mesh, spin-polarised): 4 s on 4 vCPUs (AMD EPYC)"}, {"method": "revPBE", "program": "our DFT code", "values": {"volume": 18.94, "a": 6.103}, "vCPU_hours": 0.037, "longest_run": "Our DFT code, revPBE single point (3 atoms, 6×6×6 k-mesh, spin-polarised): 4 s on 4 vCPUs (AMD EPYC)"}, {"method": "RPBE", "program": "our DFT code", "values": {"volume": 19.05, "a": 6.115}, "vCPU_hours": 0.038, "longest_run": "Our DFT code, RPBE single point (3 atoms, 6×6×6 k-mesh, spin-polarised): 4 s on 4 vCPUs (AMD EPYC)"}], "GGAs with dispersion forces": [{"method": "BEEF-vdW", "program": "VASP 6.6.1", "values": {"volume": 18.78, "a": 6.085}}, {"method": "optB86b-vdW", "program": "VASP 6.6.1", "values": {"volume": 18.23, "a": 6.025}}, {"method": "optB88-vdW", "program": "VASP 6.6.1", "values": {"volume": 18.54, "a": 6.059}}, {"method": "PBE+D3", "program": "our DFT code", "values": {"volume": 18.07, "a": 6.008}, "vCPU_hours": 0.044, "longest_run": "Our DFT code, PBE+D3 single point (3 atoms, 6×6×6 k-mesh, spin-polarised): 4 s on 4 vCPUs (AMD EPYC)"}, {"method": "rev-vdW-DF2", "program": "VASP 6.6.1", "values": {"volume": 18.29, "a": 6.032}}, {"method": "revPBE+D3", "program": "our DFT code", "values": {"volume": 17.86, "a": 5.984}, "vCPU_hours": 0.042, "longest_run": "Our DFT code, revPBE+D3 single point (3 atoms, 6×6×6 k-mesh, spin-polarised): 4 s on 4 vCPUs (AMD EPYC)"}, {"method": "rVV10", "program": "VASP 6.6.1", "values": {"volume": 19.01, "a": 6.11}}, {"method": "vdW-DF-cx", "program": "VASP 6.6.1", "values": {"volume": 17.99, "a": 5.999}}, {"method": "vdW-DF2", "program": "VASP 6.6.1", "values": {"volume": 19.98, "a": 6.213}}, {"method": "vdW-DF3-opt2", "program": "VASP 6.6.1", "values": {"volume": 18.23, "a": 6.025}}], "meta-GGAs": [{"method": "LAK", "program": "VASP 6.6.1", "values": {"volume": 19.0, "a": 6.109}}, {"method": "MS2", "program": "VASP 6.6.1", "values": {"volume": 17.92, "a": 5.991}}, {"method": "OFR2", "program": "VASP 6.6.1", "values": {"volume": 18.0, "a": 6}}, {"method": "revTPSS", "program": "VASP 6.6.1", "values": {"volume": 17.9, "a": 5.989}}, {"method": "r²SCAN", "program": "our DFT code", "values": {"volume": 18.26, "a": 6.028}, "vCPU_hours": 0.042, "longest_run": "Our DFT code, r²SCAN relaxation (3 atoms, 6×6×6 k-mesh, 4 steps): 5 s on 4 vCPUs (AMD EPYC)"}, {"method": "r²SCAN", "program": "VASP 6.6.1", "values": {"volume": 18.19, "a": 6.021}}, {"method": "r²SCAN+D3", "program": "our DFT code", "values": {"volume": 18.01, "a": 6.001}, "vCPU_hours": 0.037, "longest_run": "Our DFT code, r²SCAN+D3 single point (3 atoms, 6×6×6 k-mesh, spin-polarised): 4 s on 4 vCPUs (AMD EPYC)"}, {"method": "r²SCAN+D4", "program": "our DFT code", "values": {"volume": 18.13, "a": 6.015}, "vCPU_hours": 0.037, "longest_run": "Our DFT code, r²SCAN+D4 single point (3 atoms, 6×6×6 k-mesh, spin-polarised): 5 s on 4 vCPUs (AMD EPYC)"}, {"method": "r²SCAN+rVV10", "program": "our DFT code", "values": {"volume": 18.08, "a": 6.009}, "vCPU_hours": 0.041, "longest_run": "Our DFT code, r²SCAN+rVV10 single point (3 atoms, 6×6×6 k-mesh, spin-polarised): 5 s on 4 vCPUs (AMD EPYC)"}], "functionals with a Hubbard U": [{"method": "PBE+U", "program": "our DFT code", "values": {"volume": 18.59, "a": 6.065}, "vCPU_hours": 0.05, "longest_run": "Our DFT code, PBE+U relaxation (3 atoms, 6×6×6 k-mesh, 4 steps): 5 s on 4 vCPUs (AMD EPYC)"}], "hybrid functionals": [{"method": "B3LYP", "program": "our DFT code", "values": {"volume": 18.77, "a": 6.085}, "vCPU_hours": 0.4, "longest_run": "Our DFT code, B3LYP single point (3 atoms, 5×5×5 k-mesh, spin-polarised): 25 s on 16 vCPUs (Intel Xeon)"}, {"method": "HSE06", "program": "our DFT code", "values": {"volume": 18.07, "a": 6.008}, "vCPU_hours": 0.36, "longest_run": "Our DFT code, HSE06 single point (3 atoms, 5×5×5 k-mesh, spin-polarised): 21 s on 16 vCPUs (Intel Xeon)"}, {"method": "HSE06+D3", "program": "our DFT code", "values": {"volume": 17.34, "a": 5.926}, "vCPU_hours": 0.36, "longest_run": "Our DFT code, HSE06+D3 single point (3 atoms, 5×5×5 k-mesh, spin-polarised): 22 s on 16 vCPUs (Intel Xeon)"}, {"method": "HSEsol", "program": "our DFT code", "values": {"volume": 17.63, "a": 5.959}, "vCPU_hours": 0.58, "longest_run": "Our DFT code, HSEsol relaxation (3 atoms, 5×5×5 k-mesh, 5 steps): 42 s on 16 vCPUs (Intel Xeon)"}, {"method": "PBE0", "program": "our DFT code", "values": {"volume": 18.07, "a": 6.007}, "vCPU_hours": 0.39, "longest_run": "Our DFT code, PBE0 single point (3 atoms, 5×5×5 k-mesh, spin-polarised): 26 s on 16 vCPUs (Intel Xeon)"}, {"method": "r²SCAN0", "program": "our DFT code", "values": {"volume": 17.87, "a": 5.985}, "vCPU_hours": 0.37, "longest_run": "Our DFT code, r²SCAN0 single point (3 atoms, 5×5×5 k-mesh, spin-polarised): 23 s on 16 vCPUs (AMD EPYC)"}, {"method": "r²SCANh", "program": "our DFT code", "values": {"volume": 18.09, "a": 6.01}, "vCPU_hours": 0.34, "longest_run": "Our DFT code, r²SCANh single point (3 atoms, 5×5×5 k-mesh, spin-polarised): 27 s on 16 vCPUs (Intel Xeon)"}]}, "without_a_value": [{"methods": ["SCAN in VASP"], "why": "Our set-up doesn't run it."}]}